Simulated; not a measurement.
{"material": "amorphous Si₇₆Al₂₄ oxynitride with 57% N", "family": "silicate glasses and oxynitrides", "design": {"base": "Si", "second": "Al", "second_percent": 24, "third": null, "third_percent": 0, "fourth": null, "fourth_percent": 0, "nitrogen": 57}, "nominal_atomic_percent": {"Al": 9.74, "N": 33.86, "O": 25.54, "Si": 30.86}, "method": "One cell of this glass, which learned potentials quenched from the melt and DFT then relaxed. One cell's values scatter about the glass's. Springs kept the hot anions from pairing. So fast a quench leaves more disorder than a real glass has, and the composition may really crystallise or unmix. VASP then calculated the cells in r²SCAN+rVV10 at one k-point, without spin. A learned potential proposes how the ions follow a strain or a field, and directions in which it slides are pinned. That can leave one cell's modulus a fifth too high. The moduli are Voigt's averages, an upper bound. Neighbours are counted within 1.32 times the cation's usual distance to its three nearest anions, and their means are over the cations. The mean bond length averages each kind of bond's median. The formation energy is from the elements' crystals and molecules, with no correction. The electrons' responses are plain r²SCAN's. The spectrum is of independent electrons on a finer mesh, with the empty bands raised by HSE06's shift. Tauc's line is fitted where α is 30,000 to 200,000 per cm, and no gap is given where it ends well below the cells' lowest transitions. The index is at 633 nm, from ε∞ in a finite field, with that spectrum's dispersion.", "check_against_measurements": {"summary": "Against measurements on dense films and bulk glasses of oxides and oxynitrides, this method's mean error, and its root-mean-square error in a change, were: density 1% low and 5% (45 cases); Young's modulus 18% low and 21% (29 cases); index 1% high and 3% (34 cases); dielectric constant κ 3% low and 37% (76 cases); Tauc gap 13% low and 23% (31 cases, and 1 with no value). Over amorphous materials of all sorts, they were 1% high and 2% for 50 bond lengths, and 1% high and 13% for 53 coordination numbers. No formation energy or thermal conductivity was compared.", "properties": {"density": {"bar": "met", "least_change_taken_as_resolved": "12%"}, "Young's modulus": {"bar": "missed, with an error in a change of 21% (23% among films), against a bar of 11% and 64% for predicting no change", "least_change_taken_as_resolved": "26%"}, "refractive index": {"bar": "missed, with an error in a change of 4.1% among films, against a bar of 3.5% and 19% for predicting no change", "least_change_taken_as_resolved": "7%"}, "dielectric constant κ": {"bar": "missed, with an error in a change of 37% (45% among films), against a bar of 15% and 90% for predicting no change", "least_change_taken_as_resolved": "45%"}, "Tauc gap": {"bar": "missed, with an error in a change of 23%, against a bar of 9% and 39% for predicting no change", "least_change_taken_as_resolved": "26%"}, "mean bond length": {"bar": "missed, with an error in a change of 2.7% among films, against a bar of 2% and 22% for predicting no change", "least_change_taken_as_resolved": "4%"}, "mean coordination number": {"bar": "missed, with an error in a change of 13% (15% among films), against a bar of 10% and 69% for predicting no change", "least_change_taken_as_resolved": "17%"}}}, "atoms_in_the_cell": {"Al": 10, "N": 34, "O": 26, "Si": 31}, "density_g_per_cm3": 2.989, "youngs_modulus_gpa": 186.961, "mean_coordination": 4.0, "mean_bond_length_angstrom": 1.731, "formation_energy_ev_per_atom": -1.865, "bulk_modulus_gpa": 122.715, "shear_modulus_gpa": 75.02, "failures": [], "structure_from_the_learned_potential": {"cubic_cell_side_angstrom": 10.442, "positions_angstrom": {"Al": [[10.152, 0.353, 4.863], [0.304, 10.33, 10.281], [5.028, 8.176, 3.39], [8.534, 5.21, 0.664], [1.874, 2.039, 1.651], [3.511, 2.035, 7.418], [3.552, 3.718, 0.14], [1.323, 7.91, 3.907], [7.497, 1.064, 5.93], [2.244, 6.161, 9.247]], "N": [[6.289, 0.499, 7.268], [6.845, 7.555, 3.69], [3.936, 7.758, 10.316], [8.833, 5.681, 7.378], [5.659, 0.099, 10.137], [0.885, 0.533, 1.396], [9.128, 0.264, 6.377], [6.65, 4.219, 8.636], [0.012, 0.543, 8.589], [1.18, 1.269, 5.588], [7.173, 8.519, 0.88], [0.76, 5.093, 9.149], [5.128, 9.726, 2.42], [4.325, 2.419, 9.246], [2.11, 6.009, 0.67], [2.016, 8.368, 2.207], [3.749, 0.499, 6.317], [3.982, 5.097, 9.285], [4.21, 6.813, 2.539], [2.783, 0.153, 3.585], [4.309, 4.054, 1.737], [2.25, 8.669, 5.447], [8.193, 6.563, 9.787], [10.099, 4.698, 1.574], [4.379, 3.585, 6.894], [3.606, 1.346, 1.252], [5.524, 8.485, 5.742], [7.143, 10.272, 4.556], [2.244, 2.873, 3.252], [2.214, 7.773, 8.287], [5.916, 6.738, 8.181], [9.996, 3.257, 6.988], [3.561, 6.318, 6.318], [8.638, 5.125, 4.415]], "O": [[7.412, 3.813, 0.756], [4.568, 8.982, 7.998], [1.896, 2.246, 7.968], [9.786, 8.87, 0.006], [5.825, 6.0, 0.57], [0.647, 6.741, 6.3], [4.197, 4.427, 4.365], [7.632, 1.691, 9.324], [7.935, 9.552, 8.861], [9.8, 8.345, 7.791], [1.803, 3.346, 0.445], [0.477, 9.536, 3.831], [9.072, 3.885, 9.452], [8.755, 9.137, 2.843], [9.256, 1.154, 3.615], [4.818, 1.957, 3.533], [6.37, 5.111, 3.009], [0.47, 6.445, 3.65], [7.322, 0.635, 1.801], [2.051, 4.0, 5.71], [7.779, 2.738, 5.522], [8.423, 7.871, 5.757], [6.211, 5.904, 5.671], [8.637, 6.513, 2.111], [2.999, 10.309, 9.53], [10.324, 3.372, 4.386]], "Si": [[7.58, 3.255, 9.712], [7.15, 8.656, 5.043], [1.402, 2.901, 4.692], [6.771, 0.399, 8.878], [7.404, 5.818, 8.429], [4.977, 6.489, 9.711], [7.056, 5.806, 4.274], [3.562, 4.614, 5.84], [9.768, 5.506, 3.064], [1.533, 9.933, 2.546], [5.219, 6.898, 6.564], [2.986, 7.259, 1.385], [9.083, 3.676, 5.435], [9.543, 7.118, 6.747], [4.147, 0.948, 10.168], [6.273, 9.956, 1.18], [4.177, 0.675, 2.736], [8.09, 0.189, 3.158], [0.503, 1.767, 7.342], [5.021, 9.912, 6.745], [3.356, 8.771, 9.051], [4.963, 3.893, 8.422], [3.915, 3.316, 3.213], [2.163, 7.439, 6.619], [7.862, 7.922, 2.323], [5.153, 5.472, 1.993], [0.933, 4.816, 0.466], [9.951, 4.497, 8.184], [9.398, 9.917, 7.811], [8.346, 8.242, 10.06], [2.516, 10.408, 5.281]]}}, "structure_relaxed_by_dft": {"cubic_cell_side_angstrom": 10.413, "positions_angstrom": {"Al": [[10.116, 0.362, 4.839], [0.301, 10.301, 10.266], [5.006, 8.153, 3.394], [8.517, 5.187, 0.675], [1.863, 2.035, 1.645], [3.488, 2.039, 7.391], [3.552, 3.696, 0.128], [1.317, 7.875, 3.905], [7.47, 1.078, 5.916], [2.25, 6.129, 9.219]], "N": [[6.274, 0.481, 7.247], [6.834, 7.534, 3.681], [3.931, 7.74, 10.294], [8.807, 5.661, 7.349], [5.63, 0.076, 10.098], [0.863, 0.542, 1.407], [9.123, 0.306, 6.375], [6.636, 4.198, 8.618], [0.021, 0.536, 8.582], [1.173, 1.283, 5.557], [7.158, 8.485, 0.874], [0.764, 5.071, 9.118], [5.109, 9.693, 2.415], [4.306, 2.409, 9.212], [2.104, 5.992, 0.666], [1.991, 8.34, 2.196], [3.728, 0.51, 6.301], [3.977, 5.084, 9.255], [4.194, 6.787, 2.545], [2.77, 0.155, 3.573], [4.308, 4.04, 1.72], [2.236, 8.653, 5.444], [8.193, 6.53, 9.761], [10.077, 4.656, 1.576], [4.369, 3.578, 6.862], [3.593, 1.34, 1.245], [5.503, 8.468, 5.708], [7.131, 10.262, 4.542], [2.236, 2.88, 3.236], [2.187, 7.741, 8.279], [5.909, 6.724, 8.166], [9.962, 3.249, 6.955], [3.554, 6.309, 6.308], [8.611, 5.13, 4.416]], "O": [[7.402, 3.782, 0.773], [4.528, 8.933, 7.95], [1.875, 2.233, 7.935], [9.776, 8.832, 0.017], [5.819, 5.983, 0.574], [0.649, 6.712, 6.275], [4.183, 4.432, 4.341], [7.614, 1.671, 9.3], [7.92, 9.512, 8.84], [9.783, 8.321, 7.762], [1.81, 3.33, 0.43], [0.469, 9.501, 3.838], [9.054, 3.871, 9.43], [8.725, 9.129, 2.832], [9.236, 1.18, 3.592], [4.805, 1.954, 3.526], [6.36, 5.094, 3.006], [0.504, 6.388, 3.647], [7.295, 0.644, 1.775], [2.04, 4.007, 5.691], [7.741, 2.749, 5.503], [8.404, 7.859, 5.739], [6.194, 5.889, 5.667], [8.636, 6.491, 2.109], [2.975, 10.278, 9.495], [10.295, 3.414, 4.358]], "Si": [[7.565, 3.232, 9.695], [7.138, 8.646, 5.023], [1.393, 2.907, 4.674], [6.749, 0.379, 8.854], [7.39, 5.796, 8.408], [4.973, 6.476, 9.688], [7.033, 5.797, 4.269], [3.553, 4.615, 5.82], [9.76, 5.455, 3.073], [1.516, 9.904, 2.541], [5.205, 6.893, 6.556], [2.976, 7.237, 1.388], [9.048, 3.686, 5.423], [9.52, 7.091, 6.722], [4.127, 0.938, 10.133], [6.251, 9.919, 1.174], [4.163, 0.672, 2.728], [8.063, 0.217, 3.137], [0.475, 1.749, 7.313], [4.997, 9.886, 6.716], [3.334, 8.735, 9.03], [4.954, 3.885, 8.387], [3.906, 3.314, 3.196], [2.154, 7.421, 6.609], [7.852, 7.896, 2.317], [5.144, 5.457, 1.992], [0.932, 4.793, 0.463], [9.928, 4.481, 8.155], [9.382, 9.891, 7.794], [8.337, 8.204, 10.04], [2.5, 10.386, 5.263]]}}, "run_times": ["melt and quench on the learned potential PET-MAD-S 1.6, 6 runs (96 to 101 atoms): 6,326 to 7,025 s each on 4 vCPUs (AMD EPYC).", "r²SCAN+rVV10 relaxation in VASP, 6 runs (96 to 101 atoms): 193 to 371 s each on 16 vCPUs (AMD EPYC).", "r²SCAN response to a field in VASP, 4 runs (96 to 101 atoms): 623 to 880 s each on 16 vCPUs (AMD EPYC).", "r²SCAN+rVV10 force constants in VASP, 4 runs (96 to 101 atoms): 361 to 723 s each on 16 vCPUs (AMD EPYC).", "r²SCAN+rVV10 elastic constants in VASP, 6 runs (96 to 101 atoms): 442 to 727 s each on 16 vCPUs (AMD EPYC, Intel Xeon).", "HSE06 levels in VASP, 4 runs (96 to 101 atoms): 84 to 139 s each on 16 vCPUs (AMD EPYC, Intel Xeon).", "r²SCAN optical spectrum in VASP, 4 runs (96 to 101 atoms): 421 to 645 s each on 16 vCPUs (AMD EPYC)."]}